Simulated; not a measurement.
{"formula": "Ga7BN8", "space_group": "Cm", "property": "spontaneous polarisation and its reversal", "method": {"name": "r²SCAN, by the Berry phase along a path from a relaxed non-polar structure, at 0 K", "program": "The DFT code, with our own scripts for that structure, the path, the branch and the barrier", "known_error": "No measurement tests this route's polarisation, but those of 22 ferroelectric phases were typically 28% from the measured ones in our tests."}, "notes": ["The polarisation by this route is the change from the reference, a non-polar structure halfway to the reversed crystal, on the one branch that the Berry phase follows over 7 points of a path from there to the crystal, which are interpolated and not relaxed. It is the charge that this route carries, and one that moves other atoms, or turns whole molecules, can give another size or the opposite sign.", "A reference has to be non-polar with this model's order of the atoms, which can rule out the usual route, so the disordered alloy's barrier may be far lower. Two orders of one nitride alloy gave us 169 and 404 meV per atom.", "The components add as vectors along the cell's oblique axes, and so aren't projections.", "The reference was relaxed with its symmetry held, and is given with its own axes, origin and order of sites.", "The shifts of the crystal's sites run from the reference to the crystal, and are measured from the mean of the N atoms.", "The ideal field comes from the path's steepest slope of the energy against the polarisation, with the whole crystal turning over at once. Real crystals switch at far lower fields, by moving the walls between domains, if they don't break down first.", "Of four far references that were found, DFT was given only the two that a learned potential, PET-OMat, chose after relaxing each itself. No value here is the potential's.", "The remaining notes are on the crystal's structure and ground state.", "The gap in r²SCAN is typically 20 to 30% too narrow, by our tests."], "caution": "Some of these results are doubtful; see the notes after them.", "structure": {"cell": {"a": 10.127, "b": 6.215, "c": 7.377, "beta": 133.1}, "sites": [["Ga", "2a", 0, 0, 0], ["Ga", "2a", 0.0972, 0, 0.6761], ["Ga", "2a", 0.5184, 0, 0.0025], ["Ga", "4b", 0.2661, 0.2506, 0.5136], ["Ga", "4b", 0.3446, 0.2446, 0.1737], ["B", "2a", 0.5934, 0, 0.6744], ["N", "2a", 0.3287, 0, 0.0038], ["N", "2a", 0.4301, 0, 0.6711], ["N", "2a", 0.792, 0, 0.9683], ["N", "2a", 0.9101, 0, 0.6752], ["N", "4b", 0.0777, 0.2775, 0.5267], ["N", "4b", 0.1548, 0.2452, 0.1754]], "relaxed_in": "r²SCAN", "starting_structure": "an ordered model of a disordered alloy, made by putting other elements into a structure from the Materials Project or the Crystallography Open Database and relaxing it with the learned potential PET-OMat"}, "values": {"spontaneous_polarisation_μC_per_cm2": null, "switching_barrier_upper_bound_meV_per_atom": 369, "polar_well_depth_upper_bound_meV_per_atom": null, "ideal_switching_field_upper_bound_MV_per_cm": 217, "polarisation_by_this_route_μC_per_cm2": 69.9, "its_components_along_the_axes_μC_per_cm2": {"a": -69.3, "c": 0.8}, "quanta_between_branches_μC_per_cm2": {"a": 95.7, "c": 69.7}, "shifts_along_the_polarisation_Å": {"Ga1": 0.45, "Ga2": 0.12, "Ga3": 0.22, "Ga4": 0.24, "Ga5": 0.93, "B": -0.61, "N1": 0.19, "N2": 0.05, "N3": 0.58, "N4": 0.2, "N5": -0.19, "N6": -0.32}, "reference_band_gap_eV": 1.53, "reference_energy_above_the_crystal_meV_per_atom": 310, "reference_structure": {"space_group": "P-1", "cell": {"a": 6.176, "b": 6.203, "c": 6.494, "alpha": 104.04, "beta": 116.82, "gamma": 104.77}, "sites": [["Ga", "1a", 0, 0, 0], ["Ga", "2i", 0.1711, 0.6501, 0.2497], ["Ga", "2i", 0.2477, 0.1862, 0.6738], ["Ga", "2i", 0.2838, 0.8022, 0.819], ["B", "1h", 0.5, 0.5, 0.5], ["N", "2i", 0.0624, 0.7068, 0.945], ["N", "2i", 0.0944, 0.7992, 0.4829], ["N", "2i", 0.3537, 0.1608, 0.9857], ["N", "2i", 0.4621, 0.3071, 0.5567]]}}, "ground_state": {"method": "r²SCAN", "program": "dft", "energy_above_hull_meV_per_atom": 136, "magnetic_order": "none"}, "notes_on_the_results": {"notes": ["The polarisation is given as this route's and not as the crystal's, since the route breaks covalent bonds of B and N, and so doesn't show that a field could reverse the crystal.", "The path has a hump, 56% of the way from the crystal to the reference. It may be far smaller or absent on a better path, and another route could be easier. Without the hump, the barrier would be the reference's own height.", "The path has a gap at every point that was calculated.", "Another reference, in space group I4/m, lies 540 meV per atom above the crystal. Its unrelaxed path's barrier is 540 meV per atom. By that route the polarisation would be 142 μC/cm² along [−1 0 0.01], since other atoms end in other places, and so more or less charge is carried across the crystal.", "The reference lies so high that it says little of how firmly the crystal is polar, and no depth is given for the polar well.", "The search went on to far references, which take a large shear, or a shift of over 1.2 Å for some atom or 0.56 Å as a root mean square. Their paths' values are printed only for comparison, since a real crystal may well not switch by so long a route.", "A far one, in space group P-1, lies 507 meV per atom above the crystal. Its unrelaxed path's barrier is 1112 meV per atom, and it carries 161 μC/cm².", "A far one, in space group C2/m, lies 603 meV per atom above the crystal. It gives no polarisation, since it has no gap, or one under 0.15 eV, in r²SCAN (whose gaps are usually too narrow)."]}, "run_times": {"this_property": ["r²SCAN relaxation, 12 runs (16 atoms): from 4 s (4×4×4 k-mesh, 2 steps) to 29 s (280 k-points, 7 steps) on 16 vCPUs (AMD EPYC), summing to 2.7 min.", "r²SCAN relaxation (16 atoms, 4×4×4 k-mesh, 8 steps): 16 s on 4 vCPUs (AMD EPYC).", "r²SCAN single point, 2 runs (16 atoms): 8 s (6×6×6 k-mesh) and 11 s (240 k-points) on 16 vCPUs (AMD EPYC).", "r²SCAN single point with band energies, 3 runs (16 atoms): from 5 s (4×4×4 k-mesh, bands at 30 k-points) to 14 s (4×4×4 k-mesh, bands at 229 k-points) on 16 vCPUs (AMD EPYC), summing to 29 s.", "r²SCAN single point with band energies, 8 runs (16 atoms): from 8 s to 15 s (both of those: 4×4×4 k-mesh, bands at 15 k-points) on 4 vCPUs (AMD EPYC), summing to 96 s.", "r²SCAN single point with Berry-phase polarisation, 22 runs (16 atoms): from 37 s to 63 s (both of those: 6×6×6 k-mesh) on 16 vCPUs (AMD EPYC), summing to 18 min.", "r²SCAN single point with Berry-phase polarisation, 2 runs (16 atoms): 52 s (7×7×7 k-mesh) and 77 s (6×6×6 k-mesh) on 4 vCPUs (AMD EPYC).", "The learned potential PET-OMat, screening of polarisation-switching paths (16 atoms, 4 paths): 35 s on 4 vCPUs (AMD EPYC).", "Together these used 6.0 vCPU-hours."]}}